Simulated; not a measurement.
{"formula": "CaAgAu4In2", "space_group": "R-3m", "property": "plasma frequency and Fermi velocity", "method": {"name": "r²SCAN", "program": "The DFT code and BoltzTraP2 26.3.1", "known_error": "In our tests on 28 metals, its plasma frequencies missed the measured ones by 13% in the median and were mostly too high, most of all in the magnets Fe and FeSn, at 1.7 and 2.6 times the measured."}, "notes": ["BoltzTraP2 interpolated the bands from 396 irreducible k-points. The sums over the Fermi surface are at 300 K, without spin–orbit coupling. The plasma frequency is Drude's, unscreened. All electrons are taken to have one mean free path λ, which isn't calculated. Correlations that make electrons heavier are left out."], "values": {"plasma_frequency_eV": 6.39, "rms_fermi_velocity_1e5_m_per_s": 9.59, "resistivity_times_mean_free_path_1e-16_ohm_m2": 11.9, "lowest_plasma_frequency_eV": 5.38, "highest_plasma_frequency_eV": 6.84, "resistivity_times_mean_free_path_along_best_axis_1e-16_ohm_m2": 10.7, "resistivity_times_mean_free_path_along_worst_axis_1e-16_ohm_m2": 15.7}, "structure": {"cell": {"a": 4.699, "c": 25.799}, "sites": [["Ca", "3a", 0, 0, 0], ["Ag", "3b", 0, 0, 0.5], ["Au", "6c", 0, 0, 0.128], ["Au", "6c", 0, 0, 0.3906], ["In", "6c", 0, 0, 0.2452]], "relaxed_in": "r²SCAN", "starting_structure": "a calculated one from the Alexandria database"}, "ground_state": {"method": "r²SCAN", "program": "dft", "energy_above_hull_meV_per_atom": 79, "magnetic_order": "none"}, "notes_on_the_results": {"notes": ["The plasma frequency is 6.84 eV in the ab plane and 5.38 along c, with a root mean square of 6.39. On their own k-mesh, these sums have 0.35 states per eV and atom at the Fermi level.", "The resistivity times λ is 10.7 × 10⁻¹⁶ Ω m² in the ab plane and 15.7 along c, with a harmonic mean of 11.9."]}, "run_times": {"this_property": ["r²SCAN single point with band energies (8 atoms, 338 k-points, bands at 58 k-points): 25 s on 4 vCPUs (Intel Xeon).", "r²SCAN single point with band energies, 4 runs (8 atoms, 338 k-points): from 8 s (bands at 144 k-points) to 19 s (bands at 396 k-points) on 16 vCPUs (AMD EPYC), summing to 56 s.", "BoltzTraP2, band interpolation and Boltzmann transport, 3 runs (8 atoms, 6 bands): from 12 s (144 irreducible k-points) to 13 s (396 irreducible k-points) on 4 vCPUs (AMD EPYC), summing to 38 s.", "Together these used 19 vCPU-minutes."]}}